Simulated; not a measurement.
{"formula": "V3Mn3Si2", "space_group": "R32", "property": "plasma frequency and Fermi velocity", "method": {"name": "r²SCAN", "program": "The DFT code and BoltzTraP2 26.3.1", "known_error": "In our tests on 28 metals, its plasma frequencies missed the measured ones by 13% in the median and were mostly too high, most of all in the magnets Fe and FeSn, at 1.7 and 2.6 times the measured."}, "notes": ["BoltzTraP2 interpolated the bands from 226 irreducible k-points. The sums over the Fermi surface are at 300 K, without spin–orbit coupling. The plasma frequency is Drude's, unscreened. All electrons are taken to have one mean free path λ, which isn't calculated. Correlations that make electrons heavier are left out.", "These are the figures of the magnetic order that is given, and can change much with that order.", "The remaining notes are on the crystal's structure and ground state.", "r²SCAN can give a metal moments that are too large, or that the real one lacks, and can choose the wrong order."], "structure": {"cell": {"a": 6.486, "c": 7.91}, "sites": [["V", "9d", 0.7513, 0, 0], ["Mn", "9e", 0.2537, 0, 0.5], ["Si", "6c", 0, 0, 0.2544]], "relaxed_in": "r²SCAN", "starting_structure": "a calculated one, made by putting other elements into a structure from the Materials Project or the Crystallography Open Database and relaxing it with the learned potential PET-OMat"}, "values": {"plasma_frequency_eV": 3.41, "rms_fermi_velocity_1e5_m_per_s": 2.86, "resistivity_times_mean_free_path_1e-16_ohm_m2": 12.8, "lowest_plasma_frequency_eV": 3.19, "highest_plasma_frequency_eV": 3.8, "resistivity_times_mean_free_path_along_best_axis_1e-16_ohm_m2": 10.1, "resistivity_times_mean_free_path_along_worst_axis_1e-16_ohm_m2": 14.7, "spin_polarisation_of_current_percent": -11}, "ground_state": {"method": "r²SCAN", "program": "dft", "energy_above_hull_meV_per_atom": 33, "magnetic_order": "ferrimagnetic"}, "notes_on_the_results": {"notes": ["The plasma frequency is 3.19 eV in the ab plane and 3.80 along c, with a root mean square of 3.41.", "The resistivity times λ is 14.7 × 10⁻¹⁶ Ω m² in the ab plane and 10.1 along c, with a harmonic mean of 12.8.", "The mean plasma frequency is 2.28 eV for the majority spin and 2.54 eV for the minority spin, which add in squares. In these sums the two spins have 0.41 and 0.24 states per eV and atom, with root-mean-square velocities of 2.40 and 3.51 × 10⁵ m/s. With one relaxation time, the current's spin polarisation is 11%, in favour of the minority spin."]}, "run_times": {"this_property": ["r²SCAN single point with band energies, 3 runs (8 atoms, 1,024 k-points, spin-polarised): from 16 s (bands at 88 k-points) to 29 s (bands at 320 k-points) on 16 vCPUs (AMD EPYC), summing to 65 s.", "BoltzTraP2, band interpolation and Boltzmann transport, 2 runs (8 atoms): 6 s (12 bands, 88 irreducible k-points) and 6 s (14 bands, 226 irreducible k-points) on 4 vCPUs (AMD EPYC).", "Together these used 18 vCPU-minutes."]}}